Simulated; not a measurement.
{"formula": "ScPaTi2O8", "space_group": "I-4", "property": "electric field gradients and quadrupole couplings", "method": {"name": "r²SCAN", "program": "dft", "known_error": "In our tests on 74 crystals, 83 quadrupole couplings of various elements lay typically 10% from the measured ones, and within 25% four times in five, though small ones can be far off."}, "notes": ["The gradients are for atoms at rest. Vzz is the tensor's principal value of largest size. A coupling is the size of eQVzz/h, for the isotope's tabulated quadrupole moment Q (Stone, IAEA, INDC(NDS)-0833, 2021). A site's number counts its element's sites in the structure's order. The gradients are calculated with harder PAW data than usual, which can change the gradients at elements other than Pa by about a tenth.", "Spin–orbit coupling is left out, which can move the gradients at and beside Pa. In our tests it moved some heavy elements' by next to nothing, and Bi's in Bi₂Se₃ by over half.", "The remaining notes are on the crystal's structure and ground state.", "Few compounds of Pa have been made, so a missing competing phase is likelier than usual.", "Where empty 5f levels set the gap, that in r²SCAN can be far narrower than a hybrid functional's, and we haven't tested it against measurement.", "With spin–orbit coupling a gap in r²SCAN is usually too narrow, so it needn't be nearer the real one than the gap without."], "structure": {"cell": {"a": 5.044, "c": 10.629}, "sites": [["Sc", "2a", 0, 0, 0], ["Pa", "2c", 0, 0.5, 0.25], ["Ti", "2b", 0, 0, 0.5], ["Ti", "2d", 0, 0.5, 0.75], ["O", "8g", 0.1775, 0.2396, 0.8388], ["O", "8g", 0.1859, 0.7424, 0.413]], "relaxed_in": "r²SCAN", "starting_structure": "a calculated one from the Alexandria database"}, "values": {"sites": {"Sc": {"Vzz_1e21_V_per_m2": 0.067, "asymmetry": 0.0, "isotope": "45Sc", "quadrupole_coupling_size_MHz": 0.354, "highest_NQR_line_MHz": 0.076}, "Pa": {"Vzz_1e21_V_per_m2": -17.1, "asymmetry": 0.0, "Vzz_axis": "along c"}, "Ti1": {"Vzz_1e21_V_per_m2": 5.78, "asymmetry": 0.0, "isotope": "49Ti", "quadrupole_coupling_size_MHz": 34.5, "highest_NQR_line_MHz": 7.4}, "Ti2": {"Vzz_1e21_V_per_m2": 4.42, "asymmetry": 0.0, "isotope": "49Ti", "quadrupole_coupling_size_MHz": 26.4, "highest_NQR_line_MHz": 5.66}, "O1": {"Vzz_1e21_V_per_m2": 1.71, "asymmetry": 0.62, "isotope": "17O", "quadrupole_coupling_size_MHz": 1.06, "highest_NQR_line_MHz": 0.298}, "O2": {"Vzz_1e21_V_per_m2": -1.61, "asymmetry": 0.66, "isotope": "17O", "quadrupole_coupling_size_MHz": 0.998, "highest_NQR_line_MHz": 0.279}}}, "ground_state": {"method": "r²SCAN", "program": "dft", "energy_above_hull_meV_per_atom": 39, "magnetic_order": "none"}, "run_times": {"this_property": ["r²SCAN single point with electric field gradients (12 atoms, 288 k-points, 800 eV cutoff): 61 s on 4 vCPUs (Intel Xeon)."]}}